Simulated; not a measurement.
{"material": "amorphous Zr₀.₉Sr₀.₁O₁.₉ on 4H-SiC", "family": "amorphous insulators on GaN and silicon carbide", "design": {"channel": "4H-SiC", "host": "Zr", "guest": "Sr", "share": 0.1, "nitrogen": 0}, "what": "one periodic stack of amorphous Zr₀.₉Sr₀.₁O₁.₉ and 4H-SiC(0001), with two interfaces", "formula": "Sr3Zr29C120H24O73Si120", "method": "Quenched from the melt with the learned potential PET-MAD, and partly relaxed in r²SCAN with the channel's inner planes held. The barriers use this stack's line-up, HSE06 edges for the channel, and dielectric-dependent PBE0 edges for the vibrating glass. The channel is two mirrored halves, whose backs are capped with hydrogen and face each other across a gap.", "check_against_measurements": {"summary": "Barriers for holes were compared with 18 photoemission values from three groups, mostly of simple oxides on GaN. A change of insulator within one group's values was 0.63 eV off, against 1.03 eV for predicting no change, but among the metal oxides alone it was hardly better than predicting no change. Barriers for electrons failed the same check (1.6 eV off, no better than no change), and oxynitrides, the interface's own dipole and the other properties are unchecked.", "properties": {"barrier for holes": {"bar": "missed, with an error in a change of 0.63 eV, where 0.5 was allowed and predicting no change gives 1.03", "least_change_taken_as_resolved": "0.65 eV"}}, "failed": {"barrier for electrons": "an error in a change of 1.63 eV, against a bar of 0.50 and 1.60 for predicting no change"}}, "known_limit": "Against 12 measured cases on GaN and SiC, ten of this method's conduction edges were within about 0.8 eV, as often high as low. MgO's was about 3 eV too low, and that of an oxide of Al and Ti 1.5 eV too high. So a change in the barrier for electrons between insulators was no better than predicting none.", "caveats": ["By our own rule, a cell is partly crystallised if its cations' strongest Bragg peak is over half a perfect crystal's. Glassy ones have 0.15 to 0.4 of it, and some lie between.", "The hybrid's gaps of these glasses can miss those of real films by about 2 eV either way. Silica's is 9.9 eV against a measured 8.9 (Afanas'ev and Stesmans, 2000), and MgO's barriers on GaN are 2.3 eV for holes and 0.1 for electrons, against a measured 1.2 and 2.8 (Supardan and colleagues, 2019)."], "quench_ps": 13.8, "partly_crystallised": false, "strongest_bragg_peak_of_the_cations": 0.345, "barriers_ev": {"electrons": 0.487, "holes": 1.947}, "r2scan_gap_at_one_k_point_ev": 3.072, "largest_force_left_ev_angstrom": 0.1, "structure_from_learned_potential": {"lattice_angstrom": [[9.228, 5.328, 0.0], [-9.228, 5.328, 0.0], [0.0, 0.0, 43.717]], "sites_fractional": [["Si", 0.9991, 0.4974, 0.6286], ["Si", 0.1682, 0.8285, 0.6284], ["Si", 0.998, 0.9997, 0.6275], ["Si", 0.1716, 0.3326, 0.6281], ["Si", 0.3327, 0.663, 0.6283], ["Si", 0.3302, 0.1621, 0.627], ["Si", 0.5057, 0.5003, 0.6262], ["Si", 0.6694, 0.8295, 0.6271], ["Si", 0.5031, 0.9996, 0.6272], ["Si", 0.6683, 0.3322, 0.626], ["Si", 0.8388, 0.6664, 0.6252], ["Si", 0.8336, 0.164, 0.6278], ["C", 0.1662, 0.6628, 0.6135], ["C", 0.3335, 0.997, 0.6131], ["C", 0.166, 0.1653, 0.6128], ["C", 0.3364, 0.4989, 0.6131], ["C", 0.5006, 0.8301, 0.6138], ["C", 0.4988, 0.3298, 0.6131], ["C", 0.6702, 0.6653, 0.6117], ["C", 0.8327, 0.9986, 0.6126], ["C", 0.6691, 0.1656, 0.6124], ["C", 0.8357, 0.4981, 0.6119], ["C", 0.0049, 0.8357, 0.6132], ["C", 0.0026, 0.3318, 0.6144], ["Si", 0.1664, 0.666, 0.5698], ["Si", 0.333, 0.9992, 0.5696], ["Si", 0.1663, 0.1665, 0.5695], ["Si", 0.3336, 0.4998, 0.5696], ["Si", 0.4998, 0.8326, 0.5699], ["Si", 0.4995, 0.3325, 0.5694], ["Si", 0.6671, 0.6665, 0.5689], ["Si", 0.8331, 0.9999, 0.5694], ["Si", 0.6672, 0.1663, 0.5693], ["Si", 0.8341, 0.4996, 0.5691], ["Si", 0.0014, 0.8343, 0.5696], ["Si", 0.0005, 0.3332, 0.5701], ["C", 0.1667, 0.5, 0.555], ["C", 0.3333, 0.8333, 0.555], ["C", 0.1667, 1.0, 0.555], ["C", 0.3333, 0.3333, 0.555], ["C", 0.5, 0.6667, 0.555], ["C", 0.5, 0.1667, 0.555], ["C", 0.6667, 0.5, 0.555], ["C", 0.8333, 0.8333, 0.555], ["C", 0.6667, 1.0, 0.555], ["C", 0.8333, 0.3333, 0.555], ["C", 0.0, 0.6667, 0.555], ["C", 0.0, 0.1667, 0.555], ["Si", 0.1667, 0.5, 0.5117], ["Si", 0.3333, 0.8333, 0.5117], ["Si", 0.1667, 1.0, 0.5117], ["Si", 0.3333, 0.3333, 0.5117], ["Si", 0.5, 0.6667, 0.5117], ["Si", 0.5, 0.1667, 0.5117], ["Si", 0.6667, 0.5, 0.5117], ["Si", 0.8333, 0.8333, 0.5117], ["Si", 0.6667, 1.0, 0.5117], ["Si", 0.8333, 0.3333, 0.5117], ["Si", 0.0, 0.6667, 0.5117], ["Si", 0.0, 0.1667, 0.5117], ["C", 0.1667, 0.6667, 0.4972], ["C", 0.3333, 0.0, 0.4972], ["C", 0.1667, 0.1667, 0.4972], ["C", 0.3333, 0.5, 0.4972], ["C", 0.5, 0.8333, 0.4972], ["C", 0.5, 0.3333, 0.4972], ["C", 0.6667, 0.6667, 0.4972], ["C", 0.8333, 0.0, 0.4972], ["C", 0.6667, 0.1667, 0.4972], ["C", 0.8333, 0.5, 0.4972], ["C", 0.0, 0.8333, 0.4972], ["C", 0.0, 0.3333, 0.4972], ["Si", 0.1667, 0.6667, 0.4541], ["Si", 0.3333, 0.0, 0.4541], ["Si", 0.1667, 0.1667, 0.4541], ["Si", 0.3333, 0.5, 0.4541], ["Si", 0.5, 0.8333, 0.4541], ["Si", 0.5, 0.3333, 0.4541], ["Si", 0.6667, 0.6667, 0.4541], ["Si", 0.8333, 0.0, 0.4541], ["Si", 0.6667, 0.1667, 0.4541], ["Si", 0.8333, 0.5, 0.4541], ["Si", 0.0, 0.8333, 0.4541], ["Si", 0.0, 0.3333, 0.4541], ["C", 1.0, 0.5, 0.4398], ["C", 0.1667, 0.8333, 0.4398], ["C", 0.0, 0.0, 0.4398], ["C", 0.1667, 0.3333, 0.4398], ["C", 0.3333, 0.6667, 0.4398], ["C", 0.3333, 0.1667, 0.4398], ["C", 0.5, 0.5, 0.4398], ["C", 0.6667, 0.8333, 0.4398], ["C", 0.5, 1.0, 0.4398], ["C", 0.6667, 0.3333, 0.4398], ["C", 0.8333, 0.6667, 0.4398], ["C", 0.8333, 0.1667, 0.4398], ["Si", 1.0, 0.5, 0.3965], ["Si", 0.1667, 0.8333, 0.3965], ["Si", 0.0, 0.0, 0.3965], ["Si", 0.1667, 0.3333, 0.3965], ["Si", 0.3333, 0.6667, 0.3965], ["Si", 0.3333, 0.1667, 0.3965], ["Si", 0.5, 0.5, 0.3965], ["Si", 0.6667, 0.8333, 0.3965], ["Si", 0.5, 1.0, 0.3965], ["Si", 0.6667, 0.3333, 0.3965], ["Si", 0.8333, 0.6667, 0.3965], ["Si", 0.8333, 0.1667, 0.3965], ["C", 0.1667, 0.6667, 0.3821], ["C", 0.3333, 0.0, 0.3821], ["C", 0.1667, 0.1667, 0.3821], ["C", 0.3333, 0.5, 0.3821], ["C", 0.5, 0.8333, 0.3821], ["C", 0.5, 0.3333, 0.3821], ["C", 0.6667, 0.6667, 0.3821], ["C", 0.8333, 0.0, 0.3821], ["C", 0.6667, 0.1667, 0.3821], ["C", 0.8333, 0.5, 0.3821], ["C", 0.0, 0.8333, 0.3821], ["C", 0.0, 0.3333, 0.3821], ["H", 0.1667, 0.6667, 0.3576], ["H", 0.3333, 0.0, 0.3576], ["H", 0.1667, 0.1667, 0.3576], ["H", 0.3333, 0.5, 0.3576], ["H", 0.5, 0.8333, 0.3576], ["H", 0.5, 0.3333, 0.3576], ["H", 0.6667, 0.6667, 0.3576], ["H", 0.8333, 0.0, 0.3576], ["H", 0.6667, 0.1667, 0.3576], ["H", 0.8333, 0.5, 0.3576], ["H", 0.0, 0.8333, 0.3576], ["H", 0.0, 0.3333, 0.3576], ["Si", 0.0015, 0.5023, 0.0007], ["Si", 0.1635, 0.8349, 0.9992], ["Si", 0.9991, 0.002, 0.9995], ["Si", 0.1665, 0.335, 0.0003], ["Si", 0.3333, 0.6726, 1.0], ["Si", 0.3293, 0.1676, 0.9994], ["Si", 0.4992, 0.5045, 0.0007], ["Si", 0.6656, 0.8332, 0.9986], ["Si", 0.5008, 0.0032, 0.999], ["Si", 0.663, 0.3339, 0.0002], ["Si", 0.8324, 0.6656, 0.0001], ["Si", 0.8321, 0.1706, 0.9988], ["C", 0.1663, 0.6704, 0.0145], ["C", 0.3321, 0.0012, 0.0132], ["C", 0.1653, 0.1681, 0.0144], ["C", 0.3324, 0.5043, 0.0142], ["C", 0.5007, 0.8366, 0.0137], ["C", 0.4968, 0.3347, 0.014], ["C", 0.6673, 0.6684, 0.0143], ["C", 0.8317, 0.0021, 0.0128], ["C", 0.6652, 0.1684, 0.014], ["C", 0.8324, 0.4989, 0.0142], ["C", 0.9984, 0.8344, 0.014], ["C", 0.9996, 0.3346, 0.0142], ["Si", 0.1667, 0.6676, 0.0576], ["Si", 0.333, 0.0001, 0.0571], ["Si", 0.1665, 0.1668, 0.0575], ["Si", 0.3332, 0.5009, 0.0576], ["Si", 0.5003, 0.834, 0.0572], ["Si", 0.4993, 0.3334, 0.0575], ["Si", 0.6669, 0.6672, 0.0575], ["Si", 0.8329, 0.0003, 0.0568], ["Si", 0.6663, 0.1667, 0.0573], ["Si", 0.8331, 0.4996, 0.0576], ["Si", 0.9998, 0.8335, 0.0573], ["Si", 0.9997, 0.3333, 0.0575], ["C", 0.1667, 0.5, 0.0719], ["C", 0.3333, 0.8333, 0.0719], ["C", 0.1667, 1.0, 0.0719], ["C", 0.3333, 0.3333, 0.0719], ["C", 0.5, 0.6667, 0.0719], ["C", 0.5, 0.1667, 0.0719], ["C", 0.6667, 0.5, 0.0719], ["C", 0.8333, 0.8333, 0.0719], ["C", 0.6667, 1.0, 0.0719], ["C", 0.8333, 0.3333, 0.0719], ["C", 0.0, 0.6667, 0.0719], ["C", 0.0, 0.1667, 0.0719], ["Si", 0.1667, 0.5, 0.1152], ["Si", 0.3333, 0.8333, 0.1152], ["Si", 0.1667, 1.0, 0.1152], ["Si", 0.3333, 0.3333, 0.1152], ["Si", 0.5, 0.6667, 0.1152], ["Si", 0.5, 0.1667, 0.1152], ["Si", 0.6667, 0.5, 0.1152], ["Si", 0.8333, 0.8333, 0.1152], ["Si", 0.6667, 1.0, 0.1152], ["Si", 0.8333, 0.3333, 0.1152], ["Si", 0.0, 0.6667, 0.1152], ["Si", 0.0, 0.1667, 0.1152], ["C", 0.1667, 0.6667, 0.1296], ["C", 0.3333, 0.0, 0.1296], ["C", 0.1667, 0.1667, 0.1296], ["C", 0.3333, 0.5, 0.1296], ["C", 0.5, 0.8333, 0.1296], ["C", 0.5, 0.3333, 0.1296], ["C", 0.6667, 0.6667, 0.1296], ["C", 0.8333, 0.0, 0.1296], ["C", 0.6667, 0.1667, 0.1296], ["C", 0.8333, 0.5, 0.1296], ["C", 0.0, 0.8333, 0.1296], ["C", 0.0, 0.3333, 0.1296], ["Si", 0.1667, 0.6667, 0.1728], ["Si", 0.3333, 0.0, 0.1728], ["Si", 0.1667, 0.1667, 0.1728], ["Si", 0.3333, 0.5, 0.1728], ["Si", 0.5, 0.8333, 0.1728], ["Si", 0.5, 0.3333, 0.1728], ["Si", 0.6667, 0.6667, 0.1728], ["Si", 0.8333, 0.0, 0.1728], ["Si", 0.6667, 0.1667, 0.1728], ["Si", 0.8333, 0.5, 0.1728], ["Si", 0.0, 0.8333, 0.1728], ["Si", 0.0, 0.3333, 0.1728], ["C", 1.0, 0.5, 0.1871], ["C", 0.1667, 0.8333, 0.1871], ["C", 0.0, 0.0, 0.1871], ["C", 0.1667, 0.3333, 0.1871], ["C", 0.3333, 0.6667, 0.1871], ["C", 0.3333, 0.1667, 0.1871], ["C", 0.5, 0.5, 0.1871], ["C", 0.6667, 0.8333, 0.1871], ["C", 0.5, 1.0, 0.1871], ["C", 0.6667, 0.3333, 0.1871], ["C", 0.8333, 0.6667, 0.1871], ["C", 0.8333, 0.1667, 0.1871], ["Si", 1.0, 0.5, 0.2304], ["Si", 0.1667, 0.8333, 0.2304], ["Si", 0.0, 0.0, 0.2304], ["Si", 0.1667, 0.3333, 0.2304], ["Si", 0.3333, 0.6667, 0.2304], ["Si", 0.3333, 0.1667, 0.2304], ["Si", 0.5, 0.5, 0.2304], ["Si", 0.6667, 0.8333, 0.2304], ["Si", 0.5, 1.0, 0.2304], ["Si", 0.6667, 0.3333, 0.2304], ["Si", 0.8333, 0.6667, 0.2304], ["Si", 0.8333, 0.1667, 0.2304], ["C", 0.1667, 0.6667, 0.2448], ["C", 0.3333, 0.0, 0.2448], ["C", 0.1667, 0.1667, 0.2448], ["C", 0.3333, 0.5, 0.2448], ["C", 0.5, 0.8333, 0.2448], ["C", 0.5, 0.3333, 0.2448], ["C", 0.6667, 0.6667, 0.2448], ["C", 0.8333, 0.0, 0.2448], ["C", 0.6667, 0.1667, 0.2448], ["C", 0.8333, 0.5, 0.2448], ["C", 0.0, 0.8333, 0.2448], ["C", 0.0, 0.3333, 0.2448], ["H", 0.1667, 0.6667, 0.2693], ["H", 0.3333, 0.0, 0.2693], ["H", 0.1667, 0.1667, 0.2693], ["H", 0.3333, 0.5, 0.2693], ["H", 0.5, 0.8333, 0.2693], ["H", 0.5, 0.3333, 0.2693], ["H", 0.6667, 0.6667, 0.2693], ["H", 0.8333, 0.0, 0.2693], ["H", 0.6667, 0.1667, 0.2693], ["H", 0.8333, 0.5, 0.2693], ["H", 0.0, 0.8333, 0.2693], ["H", 0.0, 0.3333, 0.2693], ["O", 0.5805, 0.2868, 0.846], ["O", 0.9458, 0.4362, 0.7235], ["O", 0.8285, 0.1619, 0.666], ["O", 0.166, 0.6705, 0.9115], ["O", 0.2277, 0.5386, 0.7217], ["O", 0.0504, 0.0525, 0.7843], ["O", 0.3222, 0.1703, 0.9614], ["O", 0.1773, 0.818, 0.6664], ["O", 0.3085, 0.3153, 0.7238], ["O", 0.8525, 0.7435, 0.7815], ["O", 0.6942, 0.8182, 0.891], ["Zr", 0.6225, 0.7198, 0.7607], ["O", 0.5955, 0.8368, 0.7222], ["O", 0.8194, 0.6693, 0.8506], ["O", 0.31, 0.1465, 0.665], ["Zr", 0.9195, 0.4312, 0.7706], ["Zr", 0.2969, 0.6546, 0.8691], ["O", 0.9497, 0.2713, 0.7791], ["Zr", 0.3418, 0.8621, 0.9315], ["O", 0.2863, 0.2113, 0.8435], ["O", 0.9833, 0.8172, 0.9101], ["Zr", 0.9614, 0.6367, 0.9308], ["O", 0.0223, 0.7141, 0.728], ["O", 0.1855, 0.0072, 0.7195], ["Zr", 0.7843, 0.3032, 0.6962], ["Zr", 0.3022, 0.7636, 0.8], ["O", 0.0177, 0.5144, 0.9628], ["Zr", 0.898, 0.8645, 0.8717], ["O", 0.3133, 0.4896, 0.8503], ["Zr", 0.3997, 0.1473, 0.872], ["Zr", 0.3472, 0.0009, 0.6924], ["O", 0.0161, 0.2271, 0.8368], ["Zr", 0.3537, 0.5061, 0.6949], ["O", 0.7202, 0.934, 0.7745], ["O", 0.6746, 0.3383, 0.6631], ["Zr", 0.6384, 0.9475, 0.8627], ["O", 0.0115, 0.0078, 0.9624], ["Zr", 0.1631, 0.2818, 0.8679], ["Zr", 0.1713, 0.4889, 0.9339], ["O", 0.3343, 0.8411, 0.7197], ["Zr", 0.9626, 0.708, 0.8162], ["O", 0.9915, 0.4927, 0.6666], ["O", 0.4987, 0.508, 0.963], ["Sr", 0.2391, 0.4265, 0.7714], ["O", 0.5193, 0.5112, 0.6643], ["Zr", 0.8789, 0.0785, 0.8019], ["Zr", 0.7035, 0.5992, 0.6947], ["Zr", 0.7857, 0.9729, 0.6984], ["O", 0.4576, 0.8454, 0.8967], ["O", 0.8262, 0.1868, 0.9617], ["Zr", 0.1279, 0.6411, 0.7026], ["O", 0.3942, 0.1967, 0.784], ["O", 0.5307, 0.566, 0.7234], ["O", 0.8518, 0.4368, 0.9113], ["O", 0.5025, 0.0076, 0.6643], ["O", 0.6938, 0.4357, 0.7187], ["O", 0.4989, 0.0032, 0.961], ["Zr", 0.4882, 0.3468, 0.9333], ["O", 0.1924, 0.3332, 0.6665], ["O", 0.371, 0.0178, 0.8351], ["O", 0.9736, 0.0617, 0.7236], ["O", 0.5459, 0.2212, 0.9085], ["O", 0.9903, 0.0131, 0.665], ["Zr", 0.5362, 0.9703, 0.741], ["O", 0.1643, 0.6792, 0.8393], ["Zr", 0.998, 0.8727, 0.7463], ["O", 0.8471, 0.666, 0.6622], ["O", 0.4629, 0.968, 0.7832], ["O", 0.0597, 0.9112, 0.8405], ["O", 0.1602, 0.8336, 0.9607], ["Sr", 0.5586, 0.5066, 0.8391], ["O", 0.6755, 0.3013, 0.7723], ["O", 0.453, 0.792, 0.8385], ["O", 0.3284, 0.6818, 0.962], ["Zr", 0.2121, 0.0511, 0.8087], ["Zr", 0.728, 0.2343, 0.928], ["O", 0.7286, 0.1242, 0.8907], ["O", 0.8779, 0.4948, 0.8115], ["O", 0.0894, 0.3947, 0.8934], ["O", 0.1695, 0.3441, 0.9629], ["O", 0.8027, 0.7844, 0.7219], ["Zr", 0.1384, 0.0357, 0.927], ["O", 0.4968, 0.1374, 0.7232], ["O", 0.8381, 0.6531, 0.9629], ["O", 0.5975, 0.5251, 0.9076], ["Zr", 0.15, 0.1507, 0.6972], ["O", 0.0387, 0.075, 0.8918], ["O", 0.8011, 0.9365, 0.8397], ["Zr", 0.5181, 0.3435, 0.7496], ["O", 0.648, 0.329, 0.9624], ["O", 0.3202, 0.6441, 0.6658], ["Sr", 0.8739, 0.3528, 0.8568], ["O", 0.7053, 0.111, 0.8261], ["O", 0.5439, 0.5015, 0.7796], ["Zr", 0.5688, 0.6828, 0.9253], ["O", 0.6829, 0.8246, 0.6642], ["O", 0.2826, 0.9819, 0.9055], ["O", 0.1329, 0.5823, 0.7798], ["O", 0.6545, 0.816, 0.9616], ["O", 0.3617, 0.5727, 0.9105], ["O", 0.1531, 0.8525, 0.7882], ["Zr", 0.5614, 0.1653, 0.8078], ["O", 0.4316, 0.6941, 0.7769], ["O", 0.7336, 0.1177, 0.7202], ["O", 0.3105, 0.248, 0.9037]]}, "structure_after_r2scan": {"lattice_angstrom": [[9.228, 5.328, 0.0], [-9.228, 5.328, 0.0], [0.0, 0.0, 43.717]], "sites_fractional": [["Si", 0.997, 0.4973, 0.6279], ["Si", 0.1652, 0.8283, 0.6274], ["Si", 0.996, 0.0003, 0.6275], ["Si", 0.1688, 0.3324, 0.6276], ["Si", 0.3301, 0.6633, 0.628], ["Si", 0.3278, 0.1634, 0.6265], ["Si", 0.5032, 0.5005, 0.6259], ["Si", 0.6671, 0.8306, 0.6275], ["Si", 0.5002, 0.0004, 0.6274], ["Si", 0.6662, 0.3327, 0.6258], ["Si", 0.836, 0.6664, 0.6251], ["Si", 0.832, 0.1646, 0.6273], ["C", 0.1642, 0.6628, 0.6131], ["C", 0.3315, 0.9978, 0.6129], ["C", 0.1638, 0.1655, 0.6125], ["C", 0.3342, 0.4992, 0.613], ["C", 0.4986, 0.8311, 0.6141], ["C", 0.4972, 0.3304, 0.6129], ["C", 0.6681, 0.6663, 0.6119], ["C", 0.8307, 0.9986, 0.6126], ["C", 0.6668, 0.1657, 0.6125], ["C", 0.8338, 0.4985, 0.6117], ["C", 0.0022, 0.8356, 0.6131], ["C", 0.0007, 0.3321, 0.614], ["Si", 0.166, 0.6657, 0.5696], ["Si", 0.3328, 0.9994, 0.5696], ["Si", 0.1658, 0.1664, 0.5694], ["Si", 0.3333, 0.4998, 0.5695], ["Si", 0.4996, 0.8328, 0.57], ["Si", 0.4992, 0.3325, 0.5693], ["Si", 0.6668, 0.6668, 0.569], ["Si", 0.8327, 0.9998, 0.5695], ["Si", 0.6667, 0.1662, 0.5694], ["Si", 0.8338, 0.4996, 0.569], ["Si", 0.0009, 0.8343, 0.5695], ["Si", 0.0002, 0.3331, 0.5699], ["C", 0.1667, 0.5, 0.555], ["C", 0.3333, 0.8333, 0.555], ["C", 0.1667, 1.0, 0.555], ["C", 0.3333, 0.3333, 0.555], ["C", 0.5, 0.6667, 0.555], ["C", 0.5, 0.1667, 0.555], ["C", 0.6667, 0.5, 0.555], ["C", 0.8333, 0.8333, 0.555], ["C", 0.6667, 1.0, 0.555], ["C", 0.8333, 0.3333, 0.555], ["C", 0.0, 0.6667, 0.555], ["C", 0.0, 0.1667, 0.555], ["Si", 0.1667, 0.5, 0.5117], ["Si", 0.3333, 0.8333, 0.5117], ["Si", 0.1667, 1.0, 0.5117], ["Si", 0.3333, 0.3333, 0.5117], ["Si", 0.5, 0.6667, 0.5117], ["Si", 0.5, 0.1667, 0.5117], ["Si", 0.6667, 0.5, 0.5117], ["Si", 0.8333, 0.8333, 0.5117], ["Si", 0.6667, 1.0, 0.5117], ["Si", 0.8333, 0.3333, 0.5117], ["Si", 0.0, 0.6667, 0.5117], ["Si", 0.0, 0.1667, 0.5117], ["C", 0.1667, 0.6667, 0.4972], ["C", 0.3333, 0.0, 0.4972], ["C", 0.1667, 0.1667, 0.4972], ["C", 0.3333, 0.5, 0.4972], ["C", 0.5, 0.8333, 0.4972], ["C", 0.5, 0.3333, 0.4972], ["C", 0.6667, 0.6667, 0.4972], ["C", 0.8333, 0.0, 0.4972], ["C", 0.6667, 0.1667, 0.4972], ["C", 0.8333, 0.5, 0.4972], ["C", 0.0, 0.8333, 0.4972], ["C", 0.0, 0.3333, 0.4972], ["Si", 0.1667, 0.6667, 0.4541], ["Si", 0.3333, 0.0, 0.4541], ["Si", 0.1667, 0.1667, 0.4541], ["Si", 0.3333, 0.5, 0.4541], ["Si", 0.5, 0.8333, 0.4541], ["Si", 0.5, 0.3333, 0.4541], ["Si", 0.6667, 0.6667, 0.4541], ["Si", 0.8333, 0.0, 0.4541], ["Si", 0.6667, 0.1667, 0.4541], ["Si", 0.8333, 0.5, 0.4541], ["Si", 0.0, 0.8333, 0.4541], ["Si", 0.0, 0.3333, 0.4541], ["C", 1.0, 0.5, 0.4398], ["C", 0.1667, 0.8333, 0.4398], ["C", 0.0, 0.0, 0.4398], ["C", 0.1667, 0.3333, 0.4398], ["C", 0.3333, 0.6667, 0.4398], ["C", 0.3333, 0.1667, 0.4398], ["C", 0.5, 0.5, 0.4398], ["C", 0.6667, 0.8333, 0.4398], ["C", 0.5, 1.0, 0.4398], ["C", 0.6667, 0.3333, 0.4398], ["C", 0.8333, 0.6667, 0.4398], ["C", 0.8333, 0.1667, 0.4398], ["Si", 1.0, 0.5, 0.3965], ["Si", 0.1667, 0.8333, 0.3965], ["Si", 0.0, 0.0, 0.3965], ["Si", 0.1667, 0.3333, 0.3965], ["Si", 0.3333, 0.6667, 0.3965], ["Si", 0.3333, 0.1667, 0.3965], ["Si", 0.5, 0.5, 0.3965], ["Si", 0.6667, 0.8333, 0.3965], ["Si", 0.5, 1.0, 0.3965], ["Si", 0.6667, 0.3333, 0.3965], ["Si", 0.8333, 0.6667, 0.3965], ["Si", 0.8333, 0.1667, 0.3965], ["C", 0.1667, 0.6667, 0.3821], ["C", 0.3333, 0.0, 0.3821], ["C", 0.1667, 0.1667, 0.3821], ["C", 0.3333, 0.5, 0.3821], ["C", 0.5, 0.8333, 0.3821], ["C", 0.5, 0.3333, 0.3821], ["C", 0.6667, 0.6667, 0.3821], ["C", 0.8333, 0.0, 0.3821], ["C", 0.6667, 0.1667, 0.3821], ["C", 0.8333, 0.5, 0.3821], ["C", 0.0, 0.8333, 0.3821], ["C", 0.0, 0.3333, 0.3821], ["H", 0.1667, 0.6667, 0.3576], ["H", 0.3333, 0.0, 0.3576], ["H", 0.1667, 0.1667, 0.3576], ["H", 0.3333, 0.5, 0.3576], ["H", 0.5, 0.8333, 0.3576], ["H", 0.5, 0.3333, 0.3576], ["H", 0.6667, 0.6667, 0.3576], ["H", 0.8333, 0.0, 0.3576], ["H", 0.6667, 0.1667, 0.3576], ["H", 0.8333, 0.5, 0.3576], ["H", 0.0, 0.8333, 0.3576], ["H", 0.0, 0.3333, 0.3576], ["Si", 0.0031, 0.5014, 0.0013], ["Si", 0.1658, 0.8339, 0.9995], ["Si", 0.0013, 0.0011, 0.9991], ["Si", 0.1673, 0.333, 0.0007], ["Si", 0.3339, 0.6696, 0.0003], ["Si", 0.3311, 0.1669, 0.9996], ["Si", 0.501, 0.5038, 0.0007], ["Si", 0.6667, 0.8323, 0.9986], ["Si", 0.5022, 0.002, 0.9994], ["Si", 0.6649, 0.3334, 0.0004], ["Si", 0.8342, 0.665, 0.9999], ["Si", 0.8341, 0.1696, 0.9994], ["C", 0.1678, 0.6695, 0.0147], ["C", 0.3336, 0.0007, 0.0133], ["C", 0.1665, 0.1668, 0.0145], ["C", 0.3338, 0.5024, 0.0143], ["C", 0.5016, 0.8351, 0.0138], ["C", 0.4985, 0.3343, 0.014], ["C", 0.669, 0.668, 0.0142], ["C", 0.8334, 0.0009, 0.0127], ["C", 0.6666, 0.1676, 0.0141], ["C", 0.8337, 0.4985, 0.0143], ["C", 1.0, 0.8336, 0.0138], ["C", 0.001, 0.3339, 0.0146], ["Si", 0.167, 0.6675, 0.0577], ["Si", 0.3332, 0.9999, 0.0571], ["Si", 0.1666, 0.1665, 0.0575], ["Si", 0.3334, 0.5005, 0.0576], ["Si", 0.5004, 0.8337, 0.0572], ["Si", 0.4994, 0.3332, 0.0574], ["Si", 0.6673, 0.6671, 0.0574], ["Si", 0.8332, 1.0, 0.0568], ["Si", 0.6665, 0.1666, 0.0574], ["Si", 0.8332, 0.4994, 0.0576], ["Si", 1.0, 0.8333, 0.0572], ["Si", 0.9999, 0.3331, 0.0576], ["C", 0.1667, 0.5, 0.0719], ["C", 0.3333, 0.8333, 0.0719], ["C", 0.1667, 1.0, 0.0719], ["C", 0.3333, 0.3333, 0.0719], ["C", 0.5, 0.6667, 0.0719], ["C", 0.5, 0.1667, 0.0719], ["C", 0.6667, 0.5, 0.0719], ["C", 0.8333, 0.8333, 0.0719], ["C", 0.6667, 1.0, 0.0719], ["C", 0.8333, 0.3333, 0.0719], ["C", 0.0, 0.6667, 0.0719], ["C", 0.0, 0.1667, 0.0719], ["Si", 0.1667, 0.5, 0.1152], ["Si", 0.3333, 0.8333, 0.1152], ["Si", 0.1667, 1.0, 0.1152], ["Si", 0.3333, 0.3333, 0.1152], ["Si", 0.5, 0.6667, 0.1152], ["Si", 0.5, 0.1667, 0.1152], ["Si", 0.6667, 0.5, 0.1152], ["Si", 0.8333, 0.8333, 0.1152], ["Si", 0.6667, 1.0, 0.1152], ["Si", 0.8333, 0.3333, 0.1152], ["Si", 0.0, 0.6667, 0.1152], ["Si", 0.0, 0.1667, 0.1152], ["C", 0.1667, 0.6667, 0.1296], ["C", 0.3333, 0.0, 0.1296], ["C", 0.1667, 0.1667, 0.1296], ["C", 0.3333, 0.5, 0.1296], ["C", 0.5, 0.8333, 0.1296], ["C", 0.5, 0.3333, 0.1296], ["C", 0.6667, 0.6667, 0.1296], ["C", 0.8333, 0.0, 0.1296], ["C", 0.6667, 0.1667, 0.1296], ["C", 0.8333, 0.5, 0.1296], ["C", 0.0, 0.8333, 0.1296], ["C", 0.0, 0.3333, 0.1296], ["Si", 0.1667, 0.6667, 0.1728], ["Si", 0.3333, 0.0, 0.1728], ["Si", 0.1667, 0.1667, 0.1728], ["Si", 0.3333, 0.5, 0.1728], ["Si", 0.5, 0.8333, 0.1728], ["Si", 0.5, 0.3333, 0.1728], ["Si", 0.6667, 0.6667, 0.1728], ["Si", 0.8333, 0.0, 0.1728], ["Si", 0.6667, 0.1667, 0.1728], ["Si", 0.8333, 0.5, 0.1728], ["Si", 0.0, 0.8333, 0.1728], ["Si", 0.0, 0.3333, 0.1728], ["C", 1.0, 0.5, 0.1871], ["C", 0.1667, 0.8333, 0.1871], ["C", 0.0, 0.0, 0.1871], ["C", 0.1667, 0.3333, 0.1871], ["C", 0.3333, 0.6667, 0.1871], ["C", 0.3333, 0.1667, 0.1871], ["C", 0.5, 0.5, 0.1871], ["C", 0.6667, 0.8333, 0.1871], ["C", 0.5, 1.0, 0.1871], ["C", 0.6667, 0.3333, 0.1871], ["C", 0.8333, 0.6667, 0.1871], ["C", 0.8333, 0.1667, 0.1871], ["Si", 1.0, 0.5, 0.2304], ["Si", 0.1667, 0.8333, 0.2304], ["Si", 0.0, 0.0, 0.2304], ["Si", 0.1667, 0.3333, 0.2304], ["Si", 0.3333, 0.6667, 0.2304], ["Si", 0.3333, 0.1667, 0.2304], ["Si", 0.5, 0.5, 0.2304], ["Si", 0.6667, 0.8333, 0.2304], ["Si", 0.5, 1.0, 0.2304], ["Si", 0.6667, 0.3333, 0.2304], ["Si", 0.8333, 0.6667, 0.2304], ["Si", 0.8333, 0.1667, 0.2304], ["C", 0.1667, 0.6667, 0.2448], ["C", 0.3333, 0.0, 0.2448], ["C", 0.1667, 0.1667, 0.2448], ["C", 0.3333, 0.5, 0.2448], ["C", 0.5, 0.8333, 0.2448], ["C", 0.5, 0.3333, 0.2448], ["C", 0.6667, 0.6667, 0.2448], ["C", 0.8333, 0.0, 0.2448], ["C", 0.6667, 0.1667, 0.2448], ["C", 0.8333, 0.5, 0.2448], ["C", 0.0, 0.8333, 0.2448], ["C", 0.0, 0.3333, 0.2448], ["H", 0.1667, 0.6667, 0.2693], ["H", 0.3333, 0.0, 0.2693], ["H", 0.1667, 0.1667, 0.2693], ["H", 0.3333, 0.5, 0.2693], ["H", 0.5, 0.8333, 0.2693], ["H", 0.5, 0.3333, 0.2693], ["H", 0.6667, 0.6667, 0.2693], ["H", 0.8333, 0.0, 0.2693], ["H", 0.6667, 0.1667, 0.2693], ["H", 0.8333, 0.5, 0.2693], ["H", 0.0, 0.8333, 0.2693], ["H", 0.0, 0.3333, 0.2693], ["O", 0.5977, 0.283, 0.8469], ["O", 0.9487, 0.445, 0.7245], ["O", 0.8285, 0.1649, 0.6654], ["O", 0.1719, 0.6638, 0.9121], ["O", 0.2275, 0.5422, 0.7223], ["O", 0.0707, 0.0503, 0.7834], ["O", 0.3266, 0.1692, 0.9616], ["O", 0.1719, 0.8179, 0.6653], ["O", 0.3062, 0.3201, 0.7231], ["O", 0.9075, 0.7167, 0.7811], ["O", 0.7082, 0.8093, 0.891], ["Zr", 0.6106, 0.713, 0.7598], ["O", 0.6067, 0.8617, 0.727], ["O", 0.8435, 0.6616, 0.8518], ["O", 0.3056, 0.1499, 0.6643], ["Zr", 0.9242, 0.4293, 0.772], ["Zr", 0.3065, 0.6385, 0.8715], ["O", 0.9531, 0.2647, 0.7791], ["Zr", 0.3483, 0.8535, 0.9326], ["O", 0.3039, 0.2052, 0.8441], ["O", 0.9989, 0.8153, 0.9105], ["Zr", 0.9665, 0.6331, 0.9314], ["O", 0.0289, 0.7247, 0.7251], ["O", 0.1729, 0.0061, 0.7184], ["Zr", 0.7966, 0.3186, 0.6943], ["Zr", 0.3229, 0.7669, 0.8031], ["O", 0.0198, 0.5122, 0.9634], ["Zr", 0.914, 0.8578, 0.8714], ["O", 0.3329, 0.484, 0.8516], ["Zr", 0.4153, 0.1419, 0.8726], ["Zr", 0.3303, 0.9983, 0.6904], ["O", 0.0417, 0.2194, 0.8356], ["Zr", 0.3474, 0.5053, 0.6941], ["O", 0.7742, 0.8919, 0.7784], ["O", 0.6728, 0.3403, 0.6629], ["Zr", 0.6523, 0.9388, 0.8643], ["O", 0.0168, 0.0059, 0.9621], ["Zr", 0.1808, 0.2751, 0.8688], ["Zr", 0.1669, 0.4785, 0.9342], ["O", 0.3316, 0.8452, 0.7184], ["Zr", 0.9973, 0.6925, 0.8187], ["O", 0.9877, 0.4905, 0.6662], ["O", 0.5031, 0.5085, 0.963], ["Sr", 0.2377, 0.4203, 0.7714], ["O", 0.5142, 0.5105, 0.6638], ["Zr", 0.8965, 0.0746, 0.8027], ["Zr", 0.6985, 0.6016, 0.6943], ["Zr", 0.7825, 0.9823, 0.6983], ["O", 0.472, 0.8206, 0.901], ["O", 0.8319, 0.1854, 0.9623], ["Zr", 0.1276, 0.6428, 0.7022], ["O", 0.4104, 0.1918, 0.7856], ["O", 0.5276, 0.5857, 0.7202], ["O", 0.864, 0.4302, 0.9122], ["O", 0.4953, 0.0087, 0.6646], ["O", 0.6904, 0.4375, 0.7181], ["O", 0.502, 0.0017, 0.9613], ["Zr", 0.4931, 0.3481, 0.9336], ["O", 0.1855, 0.3326, 0.6658], ["O", 0.3968, 0.0139, 0.8363], ["O", 0.966, 0.0755, 0.7232], ["O", 0.5562, 0.2259, 0.9091], ["O", 0.9878, 0.0149, 0.6649], ["Zr", 0.5249, 0.9875, 0.7386], ["O", 0.1762, 0.669, 0.8417], ["Zr", 0.9876, 0.8661, 0.747], ["O", 0.8425, 0.6654, 0.6621], ["O", 0.4937, 0.9674, 0.7832], ["O", 0.076, 0.9052, 0.8406], ["O", 0.1662, 0.832, 0.9608], ["Sr", 0.5845, 0.5067, 0.84], ["O", 0.6806, 0.2923, 0.7711], ["O", 0.4652, 0.7861, 0.8414], ["O", 0.3286, 0.6744, 0.9623], ["Zr", 0.2255, 0.0457, 0.8092], ["Zr", 0.7314, 0.2298, 0.9292], ["O", 0.7271, 0.1147, 0.8918], ["O", 0.8759, 0.4714, 0.8144], ["O", 0.1015, 0.3926, 0.8915], ["O", 0.1691, 0.3385, 0.9633], ["O", 0.8001, 0.7837, 0.7218], ["Zr", 0.1485, 0.0304, 0.9278], ["O", 0.4747, 0.1413, 0.7225], ["O", 0.8412, 0.652, 0.9626], ["O", 0.5997, 0.5234, 0.9072], ["Zr", 0.1428, 0.1542, 0.6974], ["O", 0.0499, 0.0698, 0.8922], ["O", 0.8188, 0.9373, 0.8416], ["Zr", 0.5235, 0.3312, 0.75], ["O", 0.652, 0.3284, 0.9625], ["O", 0.3135, 0.6439, 0.6655], ["Sr", 0.8844, 0.3413, 0.8583], ["O", 0.7229, 0.1046, 0.8263], ["O", 0.5507, 0.5022, 0.7766], ["Zr", 0.5701, 0.6833, 0.9255], ["O", 0.6784, 0.828, 0.6649], ["O", 0.2988, 0.9771, 0.9059], ["O", 0.1314, 0.5833, 0.7835], ["O", 0.6567, 0.8167, 0.9615], ["O", 0.3589, 0.551, 0.9126], ["O", 0.1953, 0.8569, 0.792], ["Zr", 0.5813, 0.1638, 0.8091], ["O", 0.4279, 0.6823, 0.7792], ["O", 0.725, 0.1306, 0.7182], ["O", 0.318, 0.2399, 0.9039]]}, "definitions": "The barrier for holes is the channel's valence edge less the insulator's, and that for electrons is the insulator's conduction edge less the channel's. By our own rule, the glass's valence edge passes over one filled level for every 20 anions, which in oxides usually puts it 0.2 to 0.7 eV under the highest, and with nitrogen can put it further. Its conduction edge passes over up to as many empty levels that are spread over fewer than ten atoms.", "run_times": ["r²SCAN and HSE06 on the channel's crystal (8 atoms): 8 s on 16 vCPUs (Intel Xeon).", "melt, quench and vibrations of the glass with PET-MAD, 6 runs (99 atoms): 1,407 to 3,397 s each on 4 vCPUs (AMD EPYC).", "r²SCAN relaxation of the glass in the DFT code, 6 runs (99 atoms): 95 to 653 s each on 16 vCPUs (AMD EPYC, Intel Xeon).", "levels of the glass in the DFT code, once with HSE06 and twice with dielectric-dependent PBE0, 6 runs (99 atoms): 239 to 383 s each on 16 vCPUs (AMD EPYC, Intel Xeon).", "melt and quench of the insulator on the channel with PET-MAD, 10 runs (273 atoms): 1,132 to 1,866 s each on 16 vCPUs (AMD EPYC).", "r²SCAN relaxation of the stack in the DFT code, 10 runs (369 atoms): 222 to 398 s each on 16 vCPUs (AMD EPYC, Intel Xeon)."]}